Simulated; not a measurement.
{"material": "amorphous SiO₂/largely crystalline HfO₂ with an oxide layer of 75% Ba and 25% B", "family": "dipole layers between amorphous silica and largely crystalline hafnia", "design": {"dopant": "B", "codopant": "Ba", "share": 75}, "added_cations_1e14_per_cm2": {"B": 1.81, "Ba": 5.44}, "method": "Learned potentials made this structure. NEP89 quenched the two films, and PET-MAD relaxed them, and then, with every mass set to 25 u, melted the middle of the stack at 5000 K, held it at 3200 K for 4.5 ps, cooled it to 1400 K in 9 ps and then to 100 K, and relaxed it. r²SCAN at 500 eV (PAW, Γ point, dipole correction) then relaxed it for up to 12 steps, towards 0.12 eV/Å. Atoms tagged 0 stayed where the potentials put them, and those tagged 2 moved as one body. The undoped stacks' and crystalline oxides' values were calculated beforehand in the DFT code, with the same PAW files. A threshold shift is the vacuum step of a blank, which is the same stack with a layer of HfO₂, less this stack's.", "check_against_measurements": "This method missed its check: for six elements, differences between mean shifts were 0.32 V off, where 0.25 was allowed and predicting no change gives 0.44. That supports a large change's direction, and not its size. The other quantities are unchecked. No measured shift was compared for B. No measured shift was compared for Ba.", "limits": "There is no silicon channel, gate metal or fixed charge, and the layer was put at the interface by hand. The potentials have no explicit long-range electrostatics. PET-MAD's energies favour large dipoles more than r²SCAN's do, so it probably exaggerates differences between layers. The slab's free faces can set its gap. The melt's height is fixed by an assumed volume for each oxide, which the added thickness mostly repeats.", "note": "This is one small glass. Its step scatters from glass to glass by 0.6 to 1.2 V, depending on the layer, so only the mean of many is a prediction. A state's shares are as the DFT code divides it among the atoms, and another division would give other shares.", "zero_of_the_shifts": "The blank only adds HfO₂ to HfO₂, which should shift nothing, yet its vacuum step lies 0.26 ± 0.05 V from that of the stack with no layer, for an unknown cause. So the zero of these shifts is unsure by about that much, and those from the blank were mostly more negative than the measured ones.", "threshold_shift_of_all_cells_V": {"mean": -1.201, "standard_error": 0.093, "cells": 127, "mean_from_the_stack_with_no_layer": -0.94}, "r2SCAN": {"vacuum_step_hafnia_less_silica_eV": -0.704, "slab_gap_eV": 4.164, "highest_filled_state_shares": {"O": 0.94, "Si": 0.0, "Hf": 0.01, "Ba": 0.02, "B": 0.02}, "lowest_empty_state_shares": {"O": 0.5, "Si": 0.04, "Hf": 0.2, "Ba": 0.26, "B": 0.0}, "threshold_shift_V": -0.904, "largest_force_left_eV_per_angstrom": 0.079, "dopants": {"B": {"effective_coordination_number": 2.91, "oxygen_bond_angstrom": 1.372, "share_of_its_oxygens_on_Si": 0.67, "share_of_its_oxygens_on_Hf": 0.17}, "Ba": {"effective_coordination_number": 4.54, "oxygen_bond_angstrom": 2.63, "share_of_its_oxygens_on_Si": 0.43, "share_of_its_oxygens_on_Hf": 0.61}}, "Si_O_Si_bridges": 43, "oxygens_on_one_Si": 10, "O_O_bonds": 0}, "structure_from_the_learned_potentials": {"cell_angstrom": [10.5, 10.5, 29.0], "elements": "O O O Si O Si O Si O O O Si Si O Si O Si O O Si O O O Si Si O O O Si Si O Si O Si O Si O Si O Si O O Si O Si O O O O Si O O O O O O O O O O Si O Si O Si O O O O O Si O Hf Hf O Hf O O O O O O Hf O Hf Hf O Hf O Hf O O O O O Hf Hf Hf O O Hf O Hf O O O O Hf Hf O O O Hf O O O Hf O O Hf O O O Hf O O O O O O Hf O Hf O O O Hf O O Hf O O Hf O Ba O O Ba Ba O Ba B O O O Ba O B O O Ba", "tags": "11101001101000111110100100000011100101010110010010110101001111001000111022211212212212111122111211121212112121212212112221222121211121221212122111111111111111111", "positions_angstrom": [[2.583, 5.792, 9.796], [4.507, 1.389, 12.209], [4.646, 0.688, 9.749], [3.048, 6.274, 8.318], [5.458, 5.606, 9.552], [3.704, 4.766, 5.852], [3.866, 1.414, 7.363], [4.573, 10.316, 12.621], [0.446, 8.976, 11.961], [5.513, 8.206, 5.238], [7.384, 9.55, 15.29], [8.765, 9.824, 6.17], [5.03, 0.634, 8.179], [2.208, 0.648, 5.414], [2.005, 8.935, 11.442], [5.752, 9.642, 11.759], [5.621, 7.074, 8.866], [9.486, 0.618, 12.011], [8.974, 1.808, 9.508], [8.962, 6.721, 6.361], [7.092, 1.473, 14.464], [8.94, 5.704, 7.641], [10.147, 10.12, 5.326], [4.989, 4.768, 10.845], [7.987, 1.631, 8.157], [7.657, 6.452, 5.391], [0.04, 3.918, 8.798], [5.44, 9.821, 7.288], [5.764, 9.775, 5.681], [8.961, 4.293, 8.438], [3.076, 9.691, 12.416], [6.752, 8.401, 11.438], [1.052, 1.376, 9.091], [3.611, 1.467, 5.762], [2.461, 5.691, 5.249], [6.297, 0.227, 15.066], [8.666, 0.412, 7.36], [10.285, 3.707, 12.434], [1.766, 6.825, 7.496], [0.952, 10.253, 8.977], [6.324, 6.992, 7.435], [8.079, 4.353, 9.829], [5.095, 1.889, 10.78], [6.371, 1.542, 8.23], [6.106, 6.777, 5.829], [8.351, 8.808, 11.385], [8.414, 3.063, 7.508], [5.112, 5.533, 5.426], [2.085, 9.548, 9.94], [1.471, 6.856, 5.887], [6.388, 8.029, 9.886], [10.049, 9.753, 9.625], [4.819, 0.511, 5.086], [6.295, 4.525, 11.781], [8.879, 8.308, 6.766], [4.411, 3.316, 10.402], [3.632, 4.993, 7.473], [3.628, 3.132, 5.44], [2.416, 7.383, 11.581], [0.38, 2.819, 11.201], [9.646, 9.805, 11.204], [6.636, 7.279, 12.55], [1.202, 9.896, 5.832], [1.726, 8.403, 5.353], [7.504, 3.586, 11.165], [1.096, 9.805, 7.437], [4.09, 7.516, 8.516], [7.354, 10.024, 5.354], [0.258, 5.202, 12.395], [6.702, 2.185, 10.878], [0.004, 2.477, 9.666], [10.402, 6.494, 5.62], [4.025, 9.38, 23.48], [9.282, 9.375, 23.492], [5.171, 0.627, 23.914], [2.71, 9.172, 19.74], [1.37, 4.062, 20.255], [0.245, 2.375, 22.096], [6.798, 7.055, 16.431], [5.497, 5.879, 22.095], [5.168, 4.129, 23.91], [3.785, 7.288, 19.241], [4.021, 5.876, 23.48], [8.027, 2.375, 21.909], [5.757, 0.579, 18.404], [1.362, 0.627, 22.378], [6.897, 0.575, 20.145], [8.308, 8.317, 16.672], [0.932, 0.706, 16.234], [7.826, 5.986, 19.749], [0.248, 9.376, 22.097], [8.023, 5.878, 21.909], [1.649, 2.534, 18.106], [9.19, 4.452, 19.269], [5.222, 4.035, 16.623], [1.357, 7.625, 22.374], [5.483, 3.923, 18.544], [2.717, 2.525, 19.797], [8.805, 7.442, 18.668], [2.731, 0.631, 23.853], [0.363, 0.566, 18.086], [10.424, 7.621, 23.908], [2.469, 5.886, 19.766], [5.167, 7.627, 23.911], [6.167, 5.865, 18.613], [9.436, 0.582, 19.965], [7.986, 0.627, 23.871], [5.354, 7.714, 17.944], [4.022, 2.376, 23.482], [4.366, 2.012, 18.764], [2.77, 5.873, 21.891], [1.871, 0.65, 20.139], [1.359, 4.125, 22.375], [2.776, 9.388, 21.893], [3.833, 4.343, 19.613], [5.502, 9.38, 22.101], [8.344, 2.355, 19.697], [1.53, 9.377, 18.229], [2.728, 4.128, 23.849], [9.279, 2.372, 23.492], [0.242, 5.874, 22.092], [4.419, 9.675, 18.841], [7.982, 7.627, 23.866], [6.613, 4.127, 22.391], [10.424, 4.124, 23.91], [6.934, 2.394, 18.227], [2.775, 2.374, 21.892], [9.576, 2.279, 18.041], [2.728, 7.629, 23.843], [4.144, 7.701, 16.457], [8.263, 9.387, 19.654], [1.484, 7.605, 20.335], [9.277, 5.873, 23.491], [6.823, 9.264, 18.109], [7.981, 4.126, 23.865], [8.031, 9.384, 21.91], [0.239, 4.027, 18.036], [10.429, 0.624, 23.913], [9.734, 7.932, 15.397], [6.617, 0.628, 22.395], [5.523, 0.674, 16.43], [5.502, 2.377, 22.102], [6.612, 7.628, 22.392], [1.406, 5.668, 18.101], [9.651, 0.411, 14.449], [6.945, 7.759, 20.353], [0.024, 3.118, 13.981], [3.18, 2.094, 15.864], [9.238, 6.908, 13.121], [6.868, 4.022, 20.269], [1.55, 7.584, 16.456], [2.902, 6.249, 11.039], [3.902, 5.597, 11.746], [10.171, 4.263, 16.076], [1.88, 4.15, 15.182], [5.115, 6.52, 14.519], [4.97, 10.213, 14.181], [0.593, 3.891, 15.067], [8.618, 3.586, 12.327], [9.256, 9.855, 17.751], [7.603, 3.447, 15.795]]}, "structure_after_r2SCAN": {"cell_angstrom": [10.5, 10.5, 29.0], "elements": "O O O Si O Si O Si O O O Si Si O Si O Si O O Si O O O Si Si O O O Si Si O Si O Si O Si O Si O Si O O Si O Si O O O O Si O O O O O O O O O O Si O Si O Si O O O O O Si O Hf Hf O Hf O O O O O O Hf O Hf Hf O Hf O Hf O O O O O Hf Hf Hf O O Hf O Hf O O O O Hf Hf O O O Hf O O O Hf O O Hf O O O Hf O O O O O O Hf O Hf O O O Hf O O Hf O O Hf O Ba O O Ba Ba O Ba B O O O Ba O B O O Ba", "tags": "11101001101000111110100100000011100101010110010010110101001111001000111022211212212212111122111211121212112121212212112221222121211121221212122111111111111111111", "positions_angstrom": [[2.562, 5.795, 9.785], [4.462, 1.351, 12.187], [4.642, 0.661, 9.74], [3.048, 6.274, 8.318], [5.445, 5.596, 9.551], [3.704, 4.766, 5.852], [3.866, 1.414, 7.363], [4.478, 10.271, 12.592], [0.375, 8.864, 11.913], [5.513, 8.206, 5.238], [7.301, 9.434, 15.186], [8.765, 9.824, 6.17], [5.03, 0.634, 8.179], [2.208, 0.648, 5.414], [1.942, 8.874, 11.429], [5.634, 9.57, 11.724], [5.616, 7.062, 8.865], [9.55, 0.599, 11.913], [8.965, 1.81, 9.506], [8.962, 6.721, 6.361], [7.058, 1.34, 14.291], [8.94, 5.704, 7.641], [10.147, 10.12, 5.326], [4.988, 4.732, 10.83], [7.987, 1.631, 8.157], [7.657, 6.452, 5.391], [0.04, 3.918, 8.798], [5.44, 9.821, 7.288], [5.764, 9.775, 5.681], [8.961, 4.293, 8.438], [2.961, 9.695, 12.403], [6.682, 8.363, 11.437], [1.018, 1.334, 9.092], [3.611, 1.467, 5.762], [2.461, 5.691, 5.249], [6.248, 0.134, 14.954], [8.666, 0.412, 7.36], [10.309, 3.661, 12.43], [1.766, 6.825, 7.496], [0.91, 10.214, 8.978], [6.324, 6.992, 7.435], [8.06, 4.339, 9.818], [5.087, 1.857, 10.78], [6.371, 1.542, 8.23], [6.106, 6.777, 5.829], [8.271, 8.824, 11.422], [8.414, 3.063, 7.508], [5.112, 5.533, 5.426], [2.033, 9.483, 9.926], [1.471, 6.856, 5.887], [6.4, 8.024, 9.859], [9.997, 9.679, 9.58], [4.819, 0.511, 5.086], [6.288, 4.479, 11.772], [8.879, 8.308, 6.766], [4.422, 3.282, 10.367], [3.632, 4.993, 7.473], [3.628, 3.132, 5.44], [2.429, 7.347, 11.6], [0.408, 2.816, 11.176], [9.606, 9.745, 11.165], [6.553, 7.205, 12.502], [1.202, 9.896, 5.832], [1.726, 8.403, 5.353], [7.503, 3.546, 11.153], [1.096, 9.805, 7.437], [4.09, 7.516, 8.516], [7.354, 10.024, 5.354], [0.295, 5.156, 12.447], [6.697, 2.14, 10.891], [0.001, 2.464, 9.66], [10.402, 6.494, 5.62], [3.887, 9.248, 23.337], [9.144, 9.244, 23.349], [5.034, 0.495, 23.771], [2.577, 9.033, 19.579], [1.231, 3.93, 20.093], [0.108, 2.243, 21.953], [6.75, 6.909, 16.343], [5.359, 5.747, 21.952], [5.03, 3.998, 23.766], [3.661, 7.168, 19.094], [3.883, 5.745, 23.337], [7.89, 2.244, 21.766], [5.64, 0.439, 18.29], [1.225, 0.495, 22.235], [6.761, 0.441, 20.024], [8.229, 8.199, 16.566], [0.829, 0.598, 16.118], [7.686, 5.87, 19.622], [0.111, 9.245, 21.954], [7.885, 5.747, 21.766], [1.544, 2.401, 17.974], [9.043, 4.331, 19.151], [5.193, 3.917, 16.472], [1.22, 7.494, 22.231], [5.375, 3.789, 18.409], [2.607, 2.396, 19.652], [8.686, 7.33, 18.569], [2.594, 0.5, 23.71], [0.268, 0.433, 17.966], [10.287, 7.49, 23.764], [2.358, 5.772, 19.625], [5.03, 7.496, 23.768], [6.028, 5.736, 18.497], [9.306, 0.463, 19.856], [7.848, 0.496, 23.728], [5.26, 7.591, 17.825], [3.884, 2.245, 23.339], [4.247, 1.882, 18.613], [2.633, 5.742, 21.748], [1.74, 0.512, 19.975], [1.221, 3.993, 22.232], [2.639, 9.256, 21.749], [3.7, 4.211, 19.444], [5.365, 9.248, 21.958], [8.224, 2.231, 19.588], [1.411, 9.216, 18.06], [2.59, 3.997, 23.705], [9.142, 2.241, 23.349], [0.105, 5.742, 21.949], [4.28, 9.539, 18.643], [7.845, 7.496, 23.722], [6.475, 3.996, 22.248], [10.287, 3.992, 23.767], [6.823, 2.261, 18.132], [2.637, 2.243, 21.748], [9.468, 2.164, 17.926], [2.591, 7.497, 23.7], [4.087, 7.499, 16.316], [8.144, 9.265, 19.533], [1.358, 7.476, 20.193], [9.139, 5.742, 23.348], [6.718, 9.153, 17.973], [7.844, 3.995, 23.722], [7.894, 9.253, 21.767], [0.152, 3.907, 17.996], [10.291, 0.492, 23.769], [9.653, 7.822, 15.282], [6.479, 0.497, 22.252], [5.529, 0.644, 16.32], [5.364, 2.246, 21.958], [6.474, 7.496, 22.249], [1.291, 5.567, 17.971], [9.591, 0.253, 14.345], [6.788, 7.639, 20.204], [0.035, 3.004, 13.935], [3.114, 1.956, 15.781], [9.127, 6.796, 13.044], [6.722, 3.898, 20.136], [1.513, 7.401, 16.242], [2.89, 6.211, 11.04], [3.876, 5.524, 11.73], [10.155, 4.158, 16.004], [1.882, 4.072, 15.111], [5.103, 6.132, 14.533], [4.868, 10.155, 14.144], [0.594, 3.8, 15.013], [8.636, 3.572, 12.292], [9.152, 9.745, 17.639], [7.64, 3.188, 15.804]]}, "run_times": ["melt and quench of 2 cells with the learned potential PET-MAD, 64 runs (161 atoms): 2,412 to 5,776 s each on 4 vCPUs (AMD EPYC, Intel Xeon).", "r²SCAN relaxation, 127 runs (161 atoms): 145 to 1,361 s each on 16 vCPUs (AMD EPYC, Intel Xeon).", "HSE06 single point, 4 runs (161 atoms): 415 to 1,049 s each on 16 vCPUs (AMD EPYC, Intel Xeon)."]}